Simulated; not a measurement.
{"material": "amorphous SiO₂/largely crystalline HfO₂ with an oxide layer of 75% Sn and 25% Ag", "family": "dipole layers between amorphous silica and largely crystalline hafnia", "design": {"dopant": "Sn", "codopant": "Ag", "share": 25}, "added_cations_1e14_per_cm2": {"Ag": 1.81, "Sn": 5.44}, "method": "Learned potentials made this structure. NEP89 quenched the two films, and PET-MAD relaxed them, and then, with every mass set to 25 u, melted the middle of the stack at 5000 K, held it at 3200 K for 4.5 ps, cooled it to 1400 K in 9 ps and then to 100 K, and relaxed it. r²SCAN at 500 eV (PAW, Γ point, dipole correction) then relaxed it for up to 12 steps, towards 0.12 eV/Å. Atoms tagged 0 stayed where the potentials put them, and those tagged 2 moved as one body. The undoped stacks' and crystalline oxides' values were calculated beforehand in the DFT code, with the same PAW files. A threshold shift is the vacuum step of a blank, which is the same stack with a layer of HfO₂, less this stack's.", "check_against_measurements": "This method missed its check: for six elements, differences between mean shifts were 0.32 V off, where 0.25 was allowed and predicting no change gives 0.44. That supports a large change's direction, and not its size. The other quantities are unchecked. No measured shift was compared for Ag. No measured shift was compared for Sn.", "limits": "There is no silicon channel, gate metal or fixed charge, and the layer was put at the interface by hand. The potentials have no explicit long-range electrostatics. PET-MAD's energies favour large dipoles more than r²SCAN's do, so it probably exaggerates differences between layers. The slab's free faces can set its gap. The melt's height is fixed by an assumed volume for each oxide, which the added thickness mostly repeats.", "note": "This is one small glass. Its step scatters from glass to glass by 0.6 to 1.2 V, depending on the layer, so only the mean of many is a prediction. A state's shares are as the DFT code divides it among the atoms, and another division would give other shares.", "zero_of_the_shifts": "The blank only adds HfO₂ to HfO₂, which should shift nothing, yet its vacuum step lies 0.26 ± 0.05 V from that of the stack with no layer, for an unknown cause. So the zero of these shifts is unsure by about that much, and those from the blank were mostly more negative than the measured ones. This layer's mean shift is negative from the blank and positive from the stack with no layer, so the calculation doesn't show which way it moves a threshold.", "threshold_shift_of_all_cells_V": {"mean": -0.268, "standard_error": 0.071, "cells": 116, "mean_from_the_stack_with_no_layer": 0.018}, "r2SCAN": {"vacuum_step_hafnia_less_silica_eV": -0.944, "slab_gap_eV": 1.661, "highest_filled_state_shares": {"O": 0.5, "Si": 0.01, "Hf": 0.0, "Sn": 0.01, "Ag": 0.48}, "lowest_empty_state_shares": {"O": 0.57, "Si": 0.05, "Hf": 0.01, "Sn": 0.33, "Ag": 0.04}, "threshold_shift_V": -0.716, "largest_force_left_eV_per_angstrom": 0.112, "dopants": {"Ag": {"effective_coordination_number": 2.81, "oxygen_bond_angstrom": 2.272, "share_of_its_oxygens_on_Si": 0.5, "share_of_its_oxygens_on_Hf": 0.33}, "Sn": {"effective_coordination_number": 4.27, "oxygen_bond_angstrom": 1.977, "share_of_its_oxygens_on_Si": 0.54, "share_of_its_oxygens_on_Hf": 0.42}}, "Si_O_Si_bridges": 37, "oxygens_on_one_Si": 22, "O_O_bonds": 0}, "structure_from_the_learned_potentials": {"cell_angstrom": [10.5, 10.5, 29.0], "elements": "O O O O O O Si O O O O Si O Si O O O O O O Si Si O O O Si O O Si Si O O Si O O O Si Si O O O Si O Si O Si O O O O O Si Si Si O O Si Si O Si O Si O Si O O O Si O O O Si O Hf Hf O O Hf O Hf Hf O O Hf O O Hf O O O O O Hf Hf Hf O O O O O O Hf O Hf O O O Hf O Hf O Hf Hf Hf O O Hf O O O O O O Hf O O O O O O O O Hf O O O Hf Hf O O Hf Hf O O Sn Sn O O Sn O O O O Sn O Sn Ag O O O Ag Sn O O O", "tags": "011100101001001010101011100101000010110010110100011001110010010011011101122211221122222221111111222122221222111221111121211112221121122121222111111111111111111111111", "positions_angstrom": [[5.513, 0.102, 5.496], [0.614, 0.992, 12.709], [8.043, 3.688, 9.918], [2.133, 7.393, 10.836], [1.048, 9.253, 6.259], [4.401, 6.578, 8.384], [4.283, 3.811, 9.626], [0.268, 1.223, 5.454], [6.059, 7.124, 10.416], [9.171, 1.807, 7.44], [7.974, 6.078, 5.326], [5.793, 1.143, 16.746], [6.774, 4.021, 6.305], [9.333, 6.546, 8.068], [9.646, 0.768, 9.901], [2.059, 8.61, 8.573], [2.061, 10.207, 10.822], [5.366, 3.629, 8.386], [9.166, 6.194, 9.691], [2.837, 3.448, 8.946], [5.073, 7.738, 9.323], [8.251, 4.642, 6.105], [5.007, 2.879, 10.746], [9.782, 4.464, 11.81], [9.004, 2.058, 19.444], [6.03, 10.327, 8.51], [4.247, 4.987, 6.342], [6.509, 0.407, 9.937], [10.263, 1.562, 8.593], [2.509, 8.814, 10.12], [8.074, 7.434, 7.513], [4.642, 2.486, 6.087], [9.298, 1.867, 5.82], [9.106, 3.44, 5.383], [9.866, 7.257, 12.542], [2.879, 0.58, 5.994], [2.018, 1.007, 11.866], [2.492, 5.817, 11.002], [4.71, 0.629, 7.969], [7.489, 8.835, 5.399], [9.027, 9.662, 13.218], [4.408, 0.924, 6.379], [2.22, 5.503, 12.57], [9.189, 8.807, 19.161], [7.22, 0.104, 7.456], [6.467, 6.709, 11.921], [5.75, 8.758, 8.272], [9.016, 5.047, 7.494], [2.831, 7.26, 6.438], [1.328, 5.009, 10.218], [7.268, 7.899, 12.642], [1.318, 0.357, 6.375], [1.547, 7.996, 7.165], [1.5, 3.444, 9.84], [3.928, 4.892, 18.235], [0.199, 3.05, 9.026], [7.268, 7.373, 6.08], [4.265, 6.544, 6.762], [6.427, 5.508, 15.078], [5.257, 3.793, 6.774], [1.049, 0.831, 7.912], [5.044, 5.381, 14.27], [5.643, 7.14, 6.12], [7.098, 10.354, 5.844], [5.703, 1.706, 15.226], [4.122, 8.75, 10.161], [0.276, 7.023, 7.448], [8.727, 8.069, 13.365], [7.437, 5.441, 11.716], [1.808, 2.38, 10.995], [8.124, 0.929, 5.182], [8.662, 4.978, 10.72], [4.523, 1.943, 17.566], [0.4, 1.93, 23.387], [0.401, 7.184, 23.385], [5.653, 3.083, 23.809], [2.922, 10.436, 17.912], [0.508, 2.693, 19.911], [9.154, 8.334, 23.81], [9.152, 9.77, 22.281], [2.061, 1.705, 17.156], [2.023, 8.286, 16.354], [2.146, 8.332, 23.811], [7.4, 7.186, 23.39], [7.4, 0.68, 21.801], [3.9, 0.68, 21.798], [2.151, 4.519, 22.288], [5.651, 8.334, 23.818], [9.151, 5.892, 23.759], [5.627, 4.801, 20.224], [9.118, 10.002, 20.254], [1.329, 5.977, 17.728], [5.971, 8.534, 18.223], [2.117, 8.596, 18.348], [3.832, 0.58, 19.637], [0.099, 8.639, 18.445], [7.404, 3.406, 21.994], [3.901, 5.932, 21.803], [0.404, 5.923, 21.806], [0.37, 2.969, 17.884], [0.402, 3.397, 21.996], [3.9, 7.182, 23.39], [5.648, 0.642, 23.755], [2.15, 9.767, 22.28], [7.033, 4.239, 18.218], [0.401, 8.647, 21.987], [2.153, 5.89, 23.76], [5.652, 4.523, 22.284], [5.625, 10.066, 16.952], [7.456, 0.766, 19.591], [5.954, 7.206, 19.835], [5.65, 9.771, 22.286], [9.154, 4.521, 22.287], [7.504, 5.855, 19.506], [9.001, 7.3, 19.794], [9.306, 4.608, 20.172], [2.192, 5.314, 16.125], [5.64, 9.917, 19.873], [2.149, 3.079, 23.816], [7.846, 1.715, 12.162], [3.901, 3.405, 21.999], [7.883, 9.433, 18.366], [5.662, 1.929, 19.9], [4.06, 6.33, 19.68], [2.129, 7.078, 19.87], [9.15, 0.64, 23.754], [3.902, 8.654, 22.001], [0.4, 0.673, 21.802], [1.823, 9.158, 13.424], [2.278, 1.946, 19.345], [7.4, 5.933, 21.806], [3.049, 0.801, 15.485], [8.07, 5.969, 16.093], [9.151, 3.082, 23.814], [5.649, 5.892, 23.758], [7.168, 1.636, 17.558], [7.401, 1.936, 23.383], [0.375, 5.998, 19.479], [7.4, 8.654, 21.999], [2.149, 0.637, 23.752], [3.9, 1.932, 23.384], [8.819, 3.359, 17.656], [2.442, 9.753, 20.201], [0.638, 0.587, 16.372], [3.882, 2.249, 14.434], [1.649, 9.824, 15.197], [7.069, 6.931, 17.575], [2.626, 3.325, 15.884], [0.304, 5.629, 13.045], [5.193, 6.341, 12.893], [3.308, 1.276, 12.784], [8.547, 3.932, 15.799], [4.77, 3.869, 13.745], [6.846, 2.26, 10.534], [3.917, 5.192, 10.492], [5.258, 3.487, 18.716], [3.448, 7.836, 13.445], [3.803, 5.972, 15.126], [9.176, 5.419, 17.852], [1.573, 4.418, 20.112], [7.54, 2.854, 14.153], [9.417, 0.55, 11.887], [0.609, 5.395, 14.938], [4.059, 7.822, 18.267], [8.672, 7.431, 14.866]]}, "structure_after_r2SCAN": {"cell_angstrom": [10.5, 10.5, 29.0], "elements": "O O O O O O Si O O O O Si O Si O O O O O O Si Si O O O Si O O Si Si O O Si O O O Si Si O O O Si O Si O Si O O O O O Si Si Si O O Si Si O Si O Si O Si O O O Si O O O Si O Hf Hf O O Hf O Hf Hf O O Hf O O Hf O O O O O Hf Hf Hf O O O O O O Hf O Hf O O O Hf O Hf O Hf Hf Hf O O Hf O O O O O O Hf O O O O O O O O Hf O O O Hf Hf O O Hf Hf O O Sn Sn O O Sn O O O O Sn O Sn Ag O O O Ag Sn O O O", "tags": "011100101001001010101011100101000010110010110100011001110010010011011101122211221122222221111111222122221222111221111121211112221121122121222111111111111111111111111", "positions_angstrom": [[5.513, 0.102, 5.496], [0.62, 1.005, 12.688], [8.027, 3.69, 9.859], [2.135, 7.4, 10.821], [1.048, 9.253, 6.259], [4.401, 6.578, 8.384], [4.278, 3.813, 9.625], [0.268, 1.223, 5.454], [6.086, 7.107, 10.362], [9.171, 1.807, 7.44], [7.974, 6.078, 5.326], [5.649, 1.043, 16.499], [6.774, 4.021, 6.305], [9.333, 6.546, 8.068], [9.65, 0.754, 9.884], [2.059, 8.61, 8.573], [2.028, 10.236, 10.721], [5.366, 3.629, 8.386], [9.156, 6.2, 9.68], [2.837, 3.448, 8.946], [5.071, 7.74, 9.317], [8.251, 4.642, 6.105], [5.015, 2.89, 10.743], [9.781, 4.426, 11.741], [8.835, 1.948, 19.21], [6.03, 10.327, 8.51], [4.247, 4.987, 6.342], [6.51, 0.409, 9.929], [10.263, 1.562, 8.593], [2.51, 8.817, 10.112], [8.074, 7.434, 7.513], [4.642, 2.486, 6.087], [9.298, 1.867, 5.82], [9.106, 3.44, 5.383], [9.846, 7.222, 12.442], [2.879, 0.58, 5.994], [1.996, 1.007, 11.78], [2.48, 5.824, 10.964], [4.71, 0.629, 7.969], [7.489, 8.835, 5.399], [9.057, 9.636, 13.15], [4.408, 0.924, 6.379], [2.193, 5.471, 12.518], [8.988, 8.709, 18.901], [7.22, 0.104, 7.456], [6.466, 6.692, 11.869], [5.75, 8.758, 8.272], [9.016, 5.047, 7.494], [2.831, 7.26, 6.438], [1.318, 5.046, 10.143], [7.259, 7.896, 12.576], [1.318, 0.357, 6.375], [1.547, 7.996, 7.165], [1.479, 3.472, 9.806], [3.728, 4.797, 17.924], [0.19, 3.062, 8.986], [7.268, 7.373, 6.08], [4.265, 6.544, 6.762], [6.395, 5.451, 14.89], [5.257, 3.793, 6.774], [1.049, 0.831, 7.912], [4.986, 5.35, 14.132], [5.643, 7.14, 6.12], [7.098, 10.354, 5.844], [5.592, 1.592, 14.976], [4.124, 8.747, 10.164], [0.276, 7.023, 7.448], [8.725, 8.047, 13.278], [7.434, 5.418, 11.686], [1.736, 2.408, 10.97], [8.124, 0.929, 5.182], [8.654, 4.964, 10.679], [4.373, 1.873, 17.272], [0.201, 1.833, 23.119], [0.201, 7.088, 23.117], [5.454, 2.986, 23.541], [2.724, 10.365, 17.647], [0.345, 2.573, 19.681], [8.955, 8.238, 23.542], [8.952, 9.673, 22.013], [1.877, 1.639, 16.906], [1.816, 8.238, 16.095], [1.946, 8.236, 23.543], [7.201, 7.09, 23.122], [7.2, 0.584, 21.533], [3.7, 0.584, 21.531], [1.951, 4.422, 22.02], [5.452, 8.238, 23.55], [8.952, 5.796, 23.491], [5.399, 4.7, 19.945], [8.931, 9.908, 19.99], [1.193, 5.969, 17.526], [5.765, 8.425, 17.978], [1.922, 8.512, 18.092], [3.648, 0.483, 19.377], [-0.102, 8.53, 18.191], [7.204, 3.31, 21.726], [3.701, 5.835, 21.535], [0.204, 5.827, 21.538], [0.215, 2.881, 17.662], [0.203, 3.301, 21.728], [3.7, 7.086, 23.122], [5.448, 0.546, 23.487], [1.95, 9.671, 22.012], [6.858, 4.158, 17.968], [0.201, 8.551, 21.719], [1.954, 5.794, 23.492], [5.453, 4.427, 22.016], [5.438, 9.975, 16.714], [7.274, 0.668, 19.336], [5.728, 7.107, 19.586], [5.451, 9.674, 22.018], [8.955, 4.424, 22.02], [7.305, 5.778, 19.276], [8.794, 7.22, 19.568], [9.105, 4.505, 19.918], [2.184, 5.26, 16.029], [5.451, 9.816, 19.611], [1.949, 2.983, 23.549], [7.85, 1.707, 12.099], [3.702, 3.309, 21.731], [7.68, 9.33, 18.114], [5.469, 1.842, 19.628], [3.834, 6.232, 19.418], [1.942, 7.009, 19.661], [8.95, 0.543, 23.486], [3.702, 8.558, 21.733], [0.2, 0.577, 21.534], [1.772, 9.131, 13.183], [2.124, 1.87, 19.103], [7.2, 5.836, 21.538], [2.87, 0.765, 15.241], [8.015, 5.922, 15.926], [8.952, 2.986, 23.546], [5.449, 5.796, 23.49], [7.015, 1.533, 17.314], [7.202, 1.84, 23.115], [0.192, 5.922, 19.256], [7.2, 8.558, 21.731], [1.95, 0.541, 23.484], [3.7, 1.836, 23.116], [8.667, 3.276, 17.466], [2.251, 9.667, 19.93], [0.45, 0.546, 16.094], [3.794, 2.219, 14.276], [1.478, 9.783, 14.944], [6.918, 6.848, 17.357], [2.52, 3.27, 15.676], [0.28, 5.604, 12.977], [5.159, 6.328, 12.782], [3.34, 1.258, 12.606], [8.488, 3.887, 15.619], [4.674, 3.849, 13.616], [6.841, 2.266, 10.488], [3.906, 5.196, 10.469], [5.078, 3.398, 18.437], [3.437, 7.846, 13.395], [3.776, 5.957, 15.019], [9.041, 5.348, 17.664], [1.393, 4.324, 19.857], [7.468, 2.823, 14.031], [9.425, 0.551, 11.86], [0.566, 5.332, 14.854], [3.85, 7.704, 17.988], [8.672, 7.413, 14.772]]}, "run_times": ["melt and quench of 2 cells with the learned potential PET-MAD, 64 runs (165 atoms): 2,189 to 5,012 s each on 4 vCPUs (AMD EPYC, Intel Xeon).", "r²SCAN relaxation, 127 runs (165 atoms): 136 to 1,533 s each on 16 vCPUs (AMD EPYC, Intel Xeon).", "HSE06 single point, 4 runs (165 atoms): 758 to 1,166 s each on 16 vCPUs (Intel Xeon)."]}